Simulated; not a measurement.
{"formula": "In2BP3O12", "space_group": "P6_3/m", "property": "the gap, split-off energies, and Rashba and valley splittings of an insulator", "method": {"name": "a study of the band edges with spin–orbit coupling, starting from the crystal as relaxed in r²SCAN", "program": "dft", "settings": {"functional": "r2SCAN"}, "run_in": "r²SCAN with spin–orbit coupling", "as_run": ["The DFT code calculated the crystal again in r²SCAN with spin–orbit coupling, self-consistently and with no atom moved."], "in_general": "The DFT code finds the band edges self-consistently with spin–orbit coupling, on the ground state's structure. A Rashba or other linear coefficient is half the slope at which the spins' branches part, from where time reversal joins them. In r²SCAN, split-off energies lie typically 5% under the measurements in Carrier and Wei (arXiv:cond-mat/0403409). One giant Rashba splitting matches Sakano's photoemission (arXiv:1205.3005). The gaps are too narrow. The DFT code gives the levels and spins. Our own scripts take their differences and slopes, and take the crystal field out of a split-off energy by Hopfield's model."}, "notes": ["The DFT code calculated the crystal again in r²SCAN with spin–orbit coupling, self-consistently and with no atom moved.", "The crystal has an inversion, which with time reversal keeps every level twofold, so no band's spins are split."], "values": {"band_gap_with_spin–orbit_coupling_in_r²SCAN_in_eV": 4.86, "split-off_energy_of_the_valence_edge_in_r²SCAN_in_eV": null, "spin_splitting_at_the_valence_edge_in_r²SCAN_in_meV": 0, "linear_coefficient_of_the_valence_edge's_spin_splitting_in_r²SCAN_in_eV_Å": 0, "share_of_Rashba's_pattern_in_the_valence_edge's_spins_in_r²SCAN_in_%": 0, "share_of_the_valence_edge's_spins_on_one_axis_in_r²SCAN_in_%": null, "overall_share_of_the_valence_edge's_spins_on_one_axis_in_r²SCAN_in_%": null, "split-off_energy_of_the_conduction_edge_in_r²SCAN_in_eV": null, "spin_splitting_at_the_conduction_edge_in_r²SCAN_in_meV": 0, "linear_coefficient_of_the_conduction_edge's_spin_splitting_in_r²SCAN_in_eV_Å": 0, "share_of_Rashba's_pattern_in_the_conduction_edge's_spins_in_r²SCAN_in_%": 0, "share_of_the_conduction_edge's_spins_on_one_axis_in_r²SCAN_in_%": null, "overall_share_of_the_conduction_edge's_spins_on_one_axis_in_r²SCAN_in_%": null, "valley_splitting_of_the_valence_edge_in_r²SCAN_in_meV": 0}, "structure": {"cell": {"a": 8.205, "c": 7.8}, "sites": [["In", "4f", "1/3", "2/3", 0.0447], ["B", "2a", 0, 0, 0.25], ["P", "6h", 0.3501, 0.0417, 0.25], ["O", "6h", 0.0612, 0.1878, 0.25], ["O", "6h", 0.1244, 0.5131, 0.25], ["O", "12i", 0.1542, 0.735, 0.5866]], "relaxed_in": "r²SCAN", "starting_structure": "a measured one from the Crystallography Open Database"}, "notes_on_the_results": {"notes": ["Band gap with the coupling: 4.86 eV, direct, at Γ, against 4.86 eV without it.", "Without the coupling, neither edge is a threefold level that lies clear of the other bands, so no split-off energy is given."]}, "run_times": {"this_calculation": ["r²SCAN+SOC single point with band energies (36 atoms, 3×3×3 k-mesh, with a search for the band edges over many further k-points): 19 s on 16 vCPUs (AMD EPYC)."]}}